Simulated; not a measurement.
{"property": "formation energy and charge levels of a defect in a 2D semiconductor or insulator", "host": "monolayer MoSSe (Janus 2H)", "formula": "MoSSe", "defect": "As on a site of Se", "symbol": "As_Se", "series": ["Atoms on a site of Se, in monolayer MoSSe, with what is put in changing", "Monolayers with As on the site of an anion, with the host changing"], "method": "Plane-wave PAW DFT in our DFT code, on a free-standing monolayer that repeats only in its plane, with no symmetry and no vibrations. r²SCAN+rVV10 made 52 rough relaxations in a cell of 48 sites at one k-point, from different sites, remade bonds, random moves and net spins, and from the lowest neutral shapes among 120 relaxations in a learned potential. The search had no starts from the learned potential PET-MAD. In 3,051 other cases its starts gave a neutral form over 0.1 eV (4% of a typical gap) below the other first starts' in 1.0%, and such a form of another defect in 2.4%. That test covered only neutral states. r²SCAN+rVV10 relaxed the lowest few at each charge in the main cell of 108 sites at Γ, and HSE06, which has no dispersion here, relaxed the lowest few of those, and each charge's shape at the next. r²SCAN+rVV10 also tried HSE06's lowest. rev-vdW-DF2 relaxed only r²SCAN+rVV10's lowest, or failing that HSE06's. Each of these three functionals has its own lattice, which is held. Forces were brought under 0.025 eV/Å. The charges from −2 to +2 were tried. The screened hybrid is a single point on HSE06's structure. It is r²SCAN with a share of exact exchange that follows the sheet's calculated screening, from 6% at short range to 100% at long range. Spin–orbit coupling is only in the values that name it, which are single points with any moment along the normal. Each listed charge's lowest state in the main cell was tested by our DFT code's search for lower electronic states. A charged cell is corrected to a lone defect by our own form of the dielectric-slab correction (after Komsa and others, Phys. Rev. X 4, 031044), with r²SCAN+rVV10's static polarisabilities and the far atoms' potentials.", "lab_check_and_known_error": "This kind missed its lab check for levels, sites and ionisation energies, and passed it for the type of doping. The levels were measured by tunnelling in Mo and W dichalcogenides on substrates, while these sheets are free, and are themselves uncertain by 0.1 to 0.35 eV. With spin–orbit shifts added, HSE06's one-electron levels missed 21 measured depths by 0.30 eV on average (14% of the gap, against a mark of 10%), mostly by being shallower, and ordered 87% of clearly different pairs rightly. Its charge transition levels missed 12 by 0.29 eV (15%), the screened hybrid's by 0.27 (14%), and both ordered only 55% rightly. HSE06 had the measured type of doping in 24 of 26 cases, and the site, shape or spin in 10 of 14, some of them measured on thicker crystals, and two hosts' ionisation energies missed by 3% on average. Before doubtful measurements were set aside those were 25 of 29, 10 of 15 and, for three hosts, 6%. No formation energy was checked against a measurement. In r²SCAN+rVV10, and mostly in Mo and W dichalcogenides, a cell about twice as large moved formation energies and levels by 0.02 eV on average (under 1% of the mean energy or gap), though a shallow carrier's can move by 0.2. In that functional VASP repeated 49 formation energies to 0.02 eV on average (0.7% of their mean size), and 99 levels to under 0.01 eV (0.3% of the gap). In 59 cases from across this kind, a search with three times the starts found an HSE06 state that was over 0.1 eV lower (4% of a typical gap) at 10 of 195 charges, by up to 0.85 eV, though at none in a Mo or W dichalcogenide.", "definitions": "A defect counts as named while its guests stay near their sites and no other atom leaves its own by most of a bond. Other defects of the same atoms, such as swaps, weren't searched in full. Charge transition levels are thermodynamic, between the lowest shapes and spins found at each charge, and include the weakly screened energy of charging a sheet in vacuum. Of the band gaps, only the screened hybrid's and G₀W₀'s have that energy too, so a level just beyond another method's edge (a negative depth) can be inside a free sheet's gap. The screened hybrid's depths can be a few tenths of an eV too large, as its gap is mostly wider than G₀W₀'s and lacks spin–orbit coupling. A substrate or a dielectric would narrow the gap, and make donors and acceptors shallower. A carrier spreads over the cell if its mean weight on the outer half of the atoms is over 60% of that on all. A charge that is only such a carrier isn't counted, and a method that doesn't hold a charge has no value for its levels. A defect that is positive at mid-gap acts as a donor, and one that is negative as an acceptor, while a neutral one may still be a deep trap. There two charges are given where a level lies within 0.1 eV, and a neutral defect's spread carrier counts as given up. The screening length is 2π times the in-plane polarisability. One-electron levels are Kohn–Sham eigenvalues above that method's valence band, aligned by the far atoms with no charge correction. They're among the ten bands on either side of the last filled one, less those that spread over the cell. Without spin or spin–orbit coupling each holds two electrons. HSE06's solid reservoirs have r²SCAN+rVV10's cells, which are scaled to its own minimum unless they hold layers, chains or molecules. In a limit that is rich in one of the host's elements, the monolayer sets the other's, and no further compound is considered. A method in which the monolayer is unstable against its elements has no such limits. Heights count from the bent sheet, and nearest atoms are in Å from the defect's middle, with z along the normal. Moments are Hirshfeld's. A small v is a vacancy.", "notes": ["At the charge +2, HSE06 didn't hold a further hole at the defect.", "At the charge -2, r²SCAN+rVV10 didn't hold a further electron at the defect.", "In the screened hybrid the charge +1 is stable over less than 0.15 eV, which is within the method's error."], "host_values": {"vacuum": "Energies count from the mean of the two faces' vacuum levels. In HSE06 that of the S face, at positive z, lies 0.78 eV above the Se face's.", "lattice_constants_Å": {"HSE06": [3.215], "r²SCAN+rVV10": [3.237], "rev-vdW-DF2": [3.236]}, "bonds_in_HSE06_Å": {"Mo–S": [2.4], "Mo–Se": [2.5]}, "band_gap_eV": {"HSE06": 2.1, "screened hybrid": 2.59, "r²SCAN+rVV10": 1.67, "rev-vdW-DF2": 1.61, "r²SCAN+rVV10 with spin–orbit coupling": 1.6, "G₀W₀ from r²SCAN, on HSE06's structure": 2.33}, "valence_band_from_the_vacuum_eV": {"HSE06": -6.07, "screened hybrid": -6.33, "r²SCAN+rVV10": -5.88, "rev-vdW-DF2": -5.86, "r²SCAN+rVV10 with spin–orbit coupling": -5.82}, "static_screening_length_in_r²SCAN+rVV10_Å": 46.3, "formation_energy_eV_per_formula_unit": {"HSE06": -2.58, "r²SCAN+rVV10": -2.38, "rev-vdW-DF2": -2.23}}, "formation_energy_when_neutral_eV": {"from solid As (R-3m) and solid Se (P3_121)": {"HSE06": 1.81, "r²SCAN+rVV10": 1.75, "rev-vdW-DF2": 1.63}}, "charge_with_the_Fermi_level_at_mid_gap": {"HSE06": "-1", "screened hybrid": "-1", "r²SCAN+rVV10": "-1", "rev-vdW-DF2": "-1"}, "charges_stable_within_the_gap": {"HSE06": [0, -1], "screened hybrid": [1, 0, -1]}, "charge_transition_levels": [{"transition": "(+1/0)", "from_the_vacuum_eV": {"HSE06": -6.24, "screened hybrid": -6.21, "r²SCAN+rVV10": -6.13}, "above_the_valence_band_eV": {"HSE06": -0.17, "screened hybrid": 0.12, "r²SCAN+rVV10": -0.25}, "below_the_conduction_band_eV": {"HSE06": 2.28, "screened hybrid": 2.47, "r²SCAN+rVV10": 1.92}}, {"transition": "(0/-1)", "from_the_vacuum_eV": {"HSE06": -5.48, "screened hybrid": -5.46, "r²SCAN+rVV10": -5.43, "rev-vdW-DF2": -5.4, "r²SCAN+rVV10 with spin–orbit coupling": -5.39}, "above_the_valence_band_eV": {"HSE06": 0.58, "screened hybrid": 0.88, "r²SCAN+rVV10": 0.45, "rev-vdW-DF2": 0.46, "r²SCAN+rVV10 with spin–orbit coupling": 0.42}, "below_the_conduction_band_eV": {"HSE06": 1.52, "screened hybrid": 1.71, "r²SCAN+rVV10": 1.21, "rev-vdW-DF2": 1.15, "r²SCAN+rVV10 with spin–orbit coupling": 1.18}}], "agreement_of_the_methods": "HSE06, r²SCAN+rVV10 and rev-vdW-DF2 agree on the sign of the formation energy from the elements, and span 0.18 eV, or 10% of the largest. HSE06, screened hybrid, r²SCAN+rVV10 and rev-vdW-DF2 agree on its charge at mid-gap. From the vacuum, the 3 functionals' (+1/0) levels span 0.11 eV, or 5% of HSE06's gap. From the vacuum, the 4 functionals' (0/-1) levels span 0.08 eV, or 4% of HSE06's gap.", "states": [{"charge": 1, "method": "HSE06", "net_spin_μB": 2, "structure": "One As lies 0.13 Å outwards from a site of Se, with 3 Mo at 2.57 Å.", "largest_moments_μB": ["Mo 0.21", "Mo 0.21", "Mo 0.21", "As 0.18", "Mo 0.09", "Mo 0.09", "Mo 0.09"], "Bader_charges_e": ["As -0.21"], "one_electron_levels_in_the_gap_eV": {"HSE06": ["0.36 (×2): down, empty, 62% on Mo, 16% on S, 12% on Se, 10% on As"]}, "charge_correction_eV": 0.7, "nearest_atoms": ["As 0.00 0.00 -1.69", "Mo -1.55 0.90 0.14", "Mo 0.00 -1.79 0.14", "Mo 1.56 0.90 0.14", "Se 3.18 0.00 -1.56", "Se 1.59 2.75 -1.56", "Se -3.18 0.00 -1.56", "Se -1.59 -2.76 -1.56", "Se -1.59 2.76 -1.56", "Se 1.59 -2.76 -1.56", "S 0.00 0.00 1.71"]}, {"charge": 0, "method": "HSE06", "net_spin_μB": 1, "structure": "One As lies 0.08 Å outwards from a site of Se, with 3 Mo at 2.54 (×2) and 2.57 Å.", "largest_moments_μB": ["Mo 0.28", "As 0.10", "Mo 0.10", "Mo 0.10"], "Bader_charges_e": ["As -0.27"], "one_electron_levels_in_the_gap_eV": {"HSE06": ["0.46: down, empty, 60% on Mo, 16% on S, 12% on As, 12% on Se"], "r²SCAN+rVV10 with spin–orbit coupling": ["0.13: empty"]}, "nearest_atoms": ["As 0.00 0.00 -1.65", "Mo 1.60 0.88 0.12", "Mo -1.62 0.86 0.12", "Mo -0.02 -1.83 0.15", "Se -1.60 2.73 -1.57", "Se 1.58 -2.76 -1.56", "Se 1.60 2.74 -1.58", "Se -1.60 -2.76 -1.56", "Se 3.20 -0.01 -1.59", "Se -3.21 -0.02 -1.59", "S 0.00 0.00 1.66"]}, {"charge": -1, "method": "HSE06", "net_spin_μB": 0, "structure": "One As lies on a site of Se, with 3 Mo at 2.54 Å.", "Bader_charges_e": ["As -0.33"], "one_electron_levels_in_the_gap_eV": {"HSE06": ["0.01: filled, 59% on Mo, 29% on S, 9% on Se"], "r²SCAN+rVV10 with spin–orbit coupling": ["0.03 (×2): filled"]}, "charge_correction_eV": 0.75, "nearest_atoms": ["As 0.00 0.00 -1.62", "Mo 0.00 -1.85 0.12", "Mo -1.60 0.93 0.12", "Mo 1.60 0.93 0.12", "Se 1.59 -2.76 -1.58", "Se -3.19 0.00 -1.58", "Se -1.59 2.76 -1.58", "Se 3.19 0.00 -1.58", "Se 1.60 2.76 -1.58", "Se -1.59 -2.76 -1.58", "S 0.00 0.00 1.63"]}], "run_times": ["r²SCAN+rVV10 single point in our DFT code (48 atoms): 18 s on 4 vCPUs (AMD EPYC).", "r²SCAN+rVV10 rough relaxations of the search, up to eight in turn, in our DFT code, 15 runs (48 atoms): 39 to 1,722 s each on 4 vCPUs (AMD EPYC 9755).", "relaxations with a learned potential, and not DFT (48 atoms): 2 s on one shared H100.", "r²SCAN+rVV10 single point in our DFT code, 5 runs (108 atoms): 32 to 227 s each on 16 vCPUs (AMD EPYC, AMD EPYC 9755, Intel Xeon Platinum 8488C).", "r²SCAN+rVV10 relaxation in our DFT code, 6 runs (108 atoms): 90 to 228 s each on 16 vCPUs (AMD EPYC 9755, Intel Xeon 6975P-C).", "HSE06 single point in our DFT code (108 atoms): 18 s on one H200.", "HSE06 relaxation in our DFT code, 4 runs (108 atoms): 19 to 31 s each on one H100.", "HSE06 search for a lower electronic state in our DFT code, 3 runs (108 atoms): 37 to 50 s each on one H100.", "r²SCAN+rVV10 search for a lower electronic state in our DFT code, 3 runs (108 atoms): 420 to 538 s each on 16 vCPUs (AMD EPYC 9755, Intel Xeon 6975P-C).", "screened hybrid single point in our DFT code (108 atoms): 24 s on one H200.", "screened hybrid single point with a search for a lower electronic state in our DFT code, 3 runs (108 atoms): 42 to 133 s each on one H100.", "rev-vdW-DF2 single point in our DFT code (108 atoms): 30 s on 16 vCPUs (AMD EPYC).", "rev-vdW-DF2 relaxation with a search for a lower electronic state in our DFT code, 3 runs (108 atoms): 90 to 345 s each on 16 vCPUs (AMD EPYC 9755).", "r²SCAN+rVV10 spin–orbit single point in our DFT code (108 atoms): 14 s on one H200.", "r²SCAN+rVV10 spin–orbit single point with a search for a lower electronic state in our DFT code, 3 runs (108 atoms): 29 to 82 s each on one H100."]}